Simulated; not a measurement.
{"formula": "Ca3Mn2CmO8", "space_group": "P4mm", "property": "Bader charges", "method": {"name": "r²SCAN+U (U = 1.7 eV on Mn), with Bader's analysis of the density", "program": "our DFT code", "known_error": "In our tests on over 100 crystals, our DFT code's and VASP's mean charges of an element differed by 0.01 e in the median, and by about 0.3 e at most, in perchlorates, where our DFT code's match a calculation with all the electrons."}, "notes": ["Sites are numbered by element in the order of the structure's list, and are given only where an element's atoms differ by 0.05 e or more.", "A Bader charge is not an oxidation state: in a salt it's usually smaller, and in an alloy it also counts how the atoms share the space.", "Our own script averages the atoms' charges, and gives any maximum of the density on a bond between two like atoms of a non-metal or metalloid to those atoms.", "Electrons between the atoms, as in an electride, count as an atom's unless the density has a maximum there.", "The values leave out spin–orbit coupling.", "The remaining notes are on the crystal's structure and ground state.", "Nearly all the compounds of Cm from which the hull is built are copies of like elements' compounds, so a missing competing phase is likelier than usual.", "r²SCAN+U can choose the wrong magnetic order, or give one to a crystal that really has none."], "caution": "The crystal's structure or ground state is in some doubt; see the notes after the results.", "structure": {"cell": {"a": 3.795, "c": 11.766}, "sites": [["Ca", "1a", 0, 0, 0], ["Ca", "1a", 0, 0, 0.2754], ["Ca", "1b", 0.5, 0.5, 0.4851], ["Mn", "1a", 0, 0, 0.6297], ["Mn", "1b", 0.5, 0.5, 0.1367], ["Cm", "1b", 0.5, 0.5, 0.7783], ["O", "1a", 0, 0, 0.4692], ["O", "1a", 0, 0, 0.8027], ["O", "1b", 0.5, 0.5, 0.2985], ["O", "1b", 0.5, 0.5, 0.9666], ["O", "2c", 0.5, 0, 0.1336], ["O", "2c", 0.5, 0, 0.6389]], "relaxed_in": "r²SCAN+U (U = 1.7 eV on Mn)", "starting_structure": "a guess, made by putting other elements into another crystal's structure, with its cell estimated from like compounds, by learned potentials and a fit to DFT's volumes"}, "values": {"mean_charges_e": {"Ca": 1.59, "Mn": 1.9, "Cm": 2.07, "O": -1.33}, "charges_of_unlike_sites_e": {"O1": -1.37, "O2": -1.37, "O3": -1.36, "O4": -1.36, "O5": -1.3, "O6": -1.29}, "mean_basin_volumes_Å3": {"Ca": 11.9, "Mn": 6.6, "Cm": 16.9, "O": 13.0}}, "ground_state": {"method": "r²SCAN+U", "program": "our DFT code", "energy_above_hull_meV_per_atom": 27, "magnetic_order": "ferrimagnetic", "kind_of_order_is_decided_in_this_method": false}, "notes_on_the_results": {"notes": ["The remaining notes are on the crystal's structure and ground state.", "The magnetic order is undecided, since the lowest states are too close to rank with confidence.", "The Mn ions lie on a symmetry axis and, by a rough count from the net moment, may have their d level partly filled, and no run started from a Jahn–Teller distortion that alternates from ion to ion. So r²SCAN+U could have missed a gap that needs such a distortion, or an order of the orbitals or charges.", "The crystal comes out as a metal with its U, which suits insulators: a U favours moments, and an order of charges or orbitals that would open a gap can be missed."]}, "run_times": {"this_property": ["Our DFT code, r²SCAN+U single point with Bader charges (14 atoms, 648 k-points, spin-polarised): 79 s on 16 vCPUs (Intel Xeon)."]}}